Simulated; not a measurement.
{"formula": "Er2O2S", "space_group": "P-3m1", "property": "band gap under pressure", "method": {"name": "r²SCAN, from cells of slightly less and more volume with the shape and atoms relaxed, at 0 K", "program": "our DFT code", "known_error": "In our tests of r²SCAN on nine mostly stiff crystals without moments, the gap's dE/d ln V was on average 1.0 eV from the measured one and its dE/dP 7 meV per GPa, though a soft crystal's error per GPa can be many times that; none of those tests used our PAW files with 4f in the core."}, "notes": ["With 4f held in the core, the band edges are those of the other electrons, and the real crystal may have a 4f level between them.", "The remaining notes are on the crystal's structure and ground state.", "Er is calculated as trivalent, with its 4f electrons held in the core, so their moment and levels are left out. Its PAW file is pslibrary's, regenerated with an added f projector that was set by agreement with VASP.", "The gap in r²SCAN is usually too narrow, but the 4f levels that are left out, above all Pr's and Tb's, can really lie inside a wide gap, and make the real one narrower still."], "values": {"gap_slope_with_pressure_meV_per_GPa": 17.1, "gap_slope_with_log_volume_eV": -2.34, "least_direct_gap_slope_with_log_volume_eV": -3.42, "hydrostatic_bulk_modulus_GPa": 137}, "structure": {"cell": {"a": 3.739, "c": 6.522}, "sites": [["Er", "2d", "1/3", "2/3", 0.2836], ["O", "2d", "1/3", "2/3", 0.6289], ["S", "1a", 0, 0, 0]], "relaxed_in": "r²SCAN", "starting_structure": "a calculated one from the Materials Project"}, "ground_state": {"method": "r²SCAN", "program": "our DFT code", "energy_above_hull_meV_per_atom": 0, "band_gap_eV": 3.45, "magnetic_order_without_4f_moments": "none"}, "notes_on_the_results": {"notes": ["With 2% less and more volume (steps of 0.02 in ln V), and the shape and atoms relaxed, the pressure changes by +2.85 and −2.61 GPa, which is a bulk modulus of 137 GPa. Each 1% of volume changes a by 0.32% and c by 0.36%.", "The r²SCAN gap changes by +45 meV when squeezed and by −48 meV when stretched, so dE/d ln V is −2.34 eV and dE/dP is 17.1 meV per GPa.", "The least direct gap changes by +65 meV when squeezed and by −72 meV when stretched, so its dE/d ln V is −3.42 eV and its dE/dP is 25.1 meV per GPa."]}, "run_times": {"this_property": ["Our DFT code, r²SCAN relaxation in a fixed cell, 5 runs (5 atoms, 576 k-points): from 10 s (1 step) to 18 s (4 steps) on 4 vCPUs (AMD EPYC), summing to 72 s.", "Our DFT code, r²SCAN single point with band energies, 3 runs (5 atoms, 144 k-points, bands at 39 k-points): 6 to 8 s each on 4 vCPUs (AMD EPYC), summing to 22 s.", "Together these used 6.3 vCPU-minutes."]}}